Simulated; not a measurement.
{"material": "amorphous SiO₂/largely crystalline HfO₂ with an oxide layer of 75% Ti and 25% Te", "family": "dipole layers between amorphous silica and largely crystalline hafnia", "design": {"dopant": "Ti", "codopant": "Te", "share": 25}, "added_cations_1e14_per_cm2": {"Te": 1.81, "Ti": 5.44}, "method": "Learned potentials made this structure. NEP89 quenched the two films, and PET-MAD relaxed them, and then, with every mass set to 25 u, melted the middle of the stack at 5000 K, held it at 3200 K for 4.5 ps, cooled it to 1400 K in 9 ps and then to 100 K, and relaxed it. r²SCAN at 500 eV (PAW, Γ point, dipole correction) then relaxed it for up to 12 steps, towards 0.12 eV/Å. Atoms tagged 0 stayed where the potentials put them, and those tagged 2 moved as one body. The undoped stacks' and crystalline oxides' values were calculated beforehand in the DFT code, with the same PAW files. A threshold shift is the vacuum step of a blank, which is the same stack with a layer of HfO₂, less this stack's.", "check_against_measurements": "This method missed its check: for six elements, differences between mean shifts were 0.32 V off, where 0.25 was allowed and predicting no change gives 0.44. That supports a large change's direction, and not its size. The other quantities are unchecked. No measured shift was compared for Te. Measured with Ti alone, in other stacks: about +0.25 V for 1 nm of its oxide (Maeng et al., Applied Physics Letters 96, 082905, 2010).", "limits": "There is no silicon channel, gate metal or fixed charge, and the layer was put at the interface by hand. The potentials have no explicit long-range electrostatics. PET-MAD's energies favour large dipoles more than r²SCAN's do, so it probably exaggerates differences between layers. The slab's free faces can set its gap. The melt's height is fixed by an assumed volume for each oxide, which the added thickness mostly repeats.", "note": "This is one small glass. Its step scatters from glass to glass by 0.6 to 1.2 V, depending on the layer, so only the mean of many is a prediction. A state's shares are as the DFT code divides it among the atoms, and another division would give other shares.", "zero_of_the_shifts": "The blank only adds HfO₂ to HfO₂, which should shift nothing, yet its vacuum step lies 0.26 ± 0.05 V from that of the stack with no layer, for an unknown cause. So the zero of these shifts is unsure by about that much, and those from the blank were mostly more negative than the measured ones.", "threshold_shift_of_all_cells_V": {"mean": -0.373, "standard_error": 0.063, "cells": 126, "mean_from_the_stack_with_no_layer": -0.104}, "r2SCAN": {"vacuum_step_hafnia_less_silica_eV": -1.433, "slab_gap_eV": 3.539, "highest_filled_state_shares": {"O": 0.95, "Si": 0.0, "Hf": 0.04, "Ti": 0.0, "Te": 0.0}, "lowest_empty_state_shares": {"O": 0.21, "Si": 0.0, "Hf": 0.05, "Ti": 0.73, "Te": 0.01}, "threshold_shift_V": 0.044, "largest_force_left_eV_per_angstrom": 0.096, "dopants": {"Te": {"effective_coordination_number": 2.98, "oxygen_bond_angstrom": 1.893, "share_of_its_oxygens_on_Si": 0.29, "share_of_its_oxygens_on_Hf": 0.71}, "Ti": {"effective_coordination_number": 4.42, "oxygen_bond_angstrom": 1.865, "share_of_its_oxygens_on_Si": 0.33, "share_of_its_oxygens_on_Hf": 0.67}}, "Si_O_Si_bridges": 39, "oxygens_on_one_Si": 18, "O_O_bonds": 0}, "structure_from_the_learned_potentials": {"cell_angstrom": [10.5, 10.5, 29.0], "elements": "O O O Si O O Si Si O O O O O O Si O O Si Si O O O Si O O Si Si Si Si O O O Si Si O O O O O O O O O Si O Si O O O O O O Si Si Si O Si O Si O Si O O Si O Si Si O O O O O O O Hf O O O Hf O O O Hf O O O O Hf Hf Hf O Hf Hf Hf O Hf Hf O Hf O Hf Hf O O O Hf Hf O O O O O Hf O O O Hf O O O Hf Hf O Hf O Hf Hf O O O O O O O O O Hf O O O O O O O O O Ti Ti O Ti O Ti O Te O O Ti O O O Ti O O O Te O O O", "tags": "001010111011001110000110000011110101011110001100110011000111111100001100212122211211121222112121112111212212211112122212222121111112221122221212111111111111111111111111", "positions_angstrom": [[1.993, 1.491, 8.753], [4.124, 2.274, 7.356], [2.524, 9.872, 14.513], [9.264, 4.665, 5.832], [8.125, 1.13, 9.954], [5.684, 2.677, 5.325], [5.062, 9.089, 9.142], [0.129, 1.033, 12.571], [5.152, 4.87, 13.93], [8.797, 4.752, 7.386], [8.589, 9.105, 9.97], [0.572, 5.866, 9.725], [2.145, 7.383, 7.816], [10.11, 0.345, 8.508], [4.708, 6.466, 13.739], [2.246, 9.036, 11.918], [3.79, 3.431, 9.513], [0.971, 0.713, 7.746], [4.201, 2.12, 5.75], [4.209, 0.537, 5.388], [8.827, 8.846, 5.842], [0.233, 4.856, 12.32], [8.676, 10.436, 9.057], [0.707, 1.694, 6.463], [6.186, 9.282, 5.821], [2.077, 8.446, 6.584], [9.853, 7.606, 6.151], [4.667, 9.713, 6.209], [5.114, 4.36, 9.862], [7.739, 0.779, 15.556], [7.232, 8.03, 11.803], [6.434, 4.406, 8.899], [0.854, 7.152, 8.781], [10.345, 6.902, 16.378], [7.365, 2.613, 7.455], [4.511, 5.852, 9.793], [4.688, 10.034, 7.798], [3.842, 8.298, 9.919], [9.398, 6.122, 17.428], [0.868, 8.481, 9.788], [5.591, 3.977, 11.343], [10.065, 7.369, 7.778], [2.804, 2.816, 5.177], [7.881, 3.848, 8.373], [5.902, 9.917, 10.31], [6.376, 0.774, 14.639], [1.689, 9.894, 7.188], [1.978, 3.761, 7.454], [2.427, 6.283, 11.331], [5.934, 2.325, 14.196], [3.549, 8.567, 5.908], [7.71, 10.076, 7.845], [3.833, 6.892, 10.797], [0.834, 5.996, 11.357], [2.926, 2.761, 8.323], [8.186, 3.61, 5.159], [1.425, 3.113, 6.069], [6.294, 7.95, 9.085], [8.797, 2.357, 10.746], [6.569, 10.319, 13.328], [7.068, 8.696, 10.357], [5.825, 7.47, 14.363], [10.264, 2.012, 11.328], [0.694, 8.769, 11.375], [9.304, 6.249, 5.415], [7.235, 2.443, 5.833], [7.643, 9.903, 6.234], [7.726, 0.898, 5.543], [8.834, 3.548, 9.646], [10.372, 10.019, 11.969], [0.268, 4.088, 5.498], [0.856, 7.983, 5.6], [8.269, 4.885, 23.789], [9.687, 9.116, 19.713], [1.724, 3.132, 23.413], [2.803, 4.352, 15.929], [8.266, 1.386, 23.784], [0.253, 10.134, 22.027], [9.639, 8.383, 22.314], [3.486, 8.257, 16.598], [4.974, 5.294, 16.554], [0.251, 3.135, 22.026], [5.097, 4.91, 18.543], [5.852, 2.587, 16.891], [1.164, 3.101, 18.268], [2.976, 10.14, 21.83], [4.116, 8.374, 20.107], [1.725, 10.134, 23.415], [1.725, 6.632, 23.408], [6.976, 6.633, 23.417], [4.635, 0.089, 18.139], [2.553, 3.182, 19.801], [4.391, 8.385, 22.311], [3.198, 10.281, 19.617], [3.019, 8.385, 23.781], [7.983, 10.031, 19.753], [10.361, 4.72, 18.408], [1.685, 8.804, 19.462], [6.972, 3.133, 23.413], [7.023, 1.168, 19.077], [8.184, 2.916, 19.595], [9.264, 2.209, 15.718], [0.576, 1.384, 23.841], [6.443, 6.371, 18.852], [3.019, 4.883, 23.779], [9.639, 1.384, 22.314], [0.373, 0.04, 18.881], [5.828, 8.387, 23.841], [5.501, 3.132, 22.023], [10.04, 6.359, 14.873], [6.3, 3.507, 19.329], [10.187, 8.504, 16.578], [4.692, 3.532, 15.55], [2.978, 6.635, 21.825], [7.915, 2.637, 12.029], [5.504, 6.635, 22.027], [4.386, 1.383, 22.313], [0.578, 4.886, 23.839], [3.622, 6.41, 18.316], [8.227, 10.134, 21.83], [6.974, 10.134, 23.413], [9.637, 4.884, 22.314], [8.269, 8.384, 23.787], [6.745, 3.881, 12.916], [0.578, 8.381, 23.84], [2.471, 6.958, 19.807], [3.49, 10.218, 16.29], [9.406, 1.262, 20.087], [3.765, 3.148, 18.187], [4.224, 1.553, 20.177], [9.341, 4.554, 20.074], [8.226, 6.634, 21.831], [0.254, 6.633, 22.019], [5.827, 4.883, 23.838], [6.627, 8.669, 20.149], [1.672, 1.178, 20.004], [4.39, 4.883, 22.309], [5.825, 1.383, 23.84], [2.972, 3.129, 21.826], [3.018, 1.385, 23.789], [3.993, 4.783, 20.25], [8.223, 3.137, 21.829], [3.318, 6.612, 14.525], [5.505, 10.135, 22.021], [0.562, 2.949, 15.706], [7.924, 5.53, 12.878], [2.075, 2.872, 16.605], [9.446, 5.131, 13.683], [1.331, 6.391, 16.888], [3.159, 6.488, 16.362], [9.702, 0.515, 17.212], [5.393, 1.837, 18.474], [4.656, 6.978, 12.192], [3.096, 10.429, 12.857], [1.787, 1.262, 12.626], [3.371, 1.861, 15.733], [7.026, 8.555, 13.536], [8.991, 3.228, 17.762], [7.561, 9.104, 17.773], [8.567, 3.727, 14.578], [8.692, 9.577, 16.382], [5.259, 10.491, 15.466], [1.45, 5.19, 19.683], [2.087, 0.205, 17.711], [5.805, 8.103, 18.562], [8.287, 8.748, 14.795], [9.937, 1.257, 13.984], [0.143, 7.367, 11.962]]}, "structure_after_r2SCAN": {"cell_angstrom": [10.5, 10.5, 29.0], "elements": "O O O Si O O Si Si O O O O O O Si O O Si Si O O O Si O O Si Si Si Si O O O Si Si O O O O O O O O O Si O Si O O O O O O Si Si Si O Si O Si O Si O O Si O Si Si O O O O O O O Hf O O O Hf O O O Hf O O O O Hf Hf Hf O Hf Hf Hf O Hf Hf O Hf O Hf Hf O O O Hf Hf O O O O O Hf O O O Hf O O O Hf Hf O Hf O Hf Hf O O O O O O O O O Hf O O O O O O O O O Ti Ti O Ti O Ti O Te O O Ti O O O Ti O O O Te O O O", "tags": "001010111011001110000110000011110101011110001100110011000111111100001100212122211211121222112121112111212212211112122212222121111112221122221212111111111111111111111111", "positions_angstrom": [[1.993, 1.491, 8.753], [4.124, 2.274, 7.356], [2.579, 10.162, 14.45], [9.264, 4.665, 5.832], [8.098, 1.154, 9.94], [5.684, 2.677, 5.325], [5.076, 9.119, 9.137], [0.163, 1.098, 12.555], [5.311, 5.167, 13.872], [8.797, 4.752, 7.386], [8.602, 9.142, 9.971], [0.611, 5.873, 9.739], [2.145, 7.383, 7.816], [10.11, 0.345, 8.508], [4.804, 6.73, 13.63], [2.275, 9.09, 11.932], [3.802, 3.431, 9.511], [0.971, 0.713, 7.746], [4.201, 2.12, 5.75], [4.209, 0.537, 5.388], [8.827, 8.846, 5.842], [0.367, 4.887, 12.344], [8.671, 10.464, 9.05], [0.707, 1.694, 6.463], [6.186, 9.282, 5.821], [2.077, 8.446, 6.584], [9.853, 7.606, 6.151], [4.667, 9.713, 6.209], [5.104, 4.41, 9.812], [7.824, 1.095, 15.491], [7.283, 8.151, 11.835], [6.43, 4.429, 8.858], [0.854, 7.152, 8.781], [10.442, 7.248, 16.245], [7.365, 2.613, 7.455], [4.47, 5.887, 9.672], [4.688, 10.034, 7.798], [3.823, 8.353, 9.857], [9.479, 6.54, 17.333], [0.872, 8.489, 9.794], [5.602, 4.138, 11.312], [10.065, 7.369, 7.778], [2.804, 2.816, 5.177], [7.881, 3.848, 8.373], [5.902, 9.955, 10.306], [6.482, 1.079, 14.541], [1.689, 9.894, 7.188], [1.978, 3.761, 7.454], [2.496, 6.339, 11.325], [5.997, 2.614, 14.135], [3.549, 8.567, 5.908], [7.71, 10.076, 7.845], [3.866, 6.941, 10.71], [0.912, 6.032, 11.358], [2.926, 2.761, 8.323], [8.186, 3.61, 5.159], [1.425, 3.113, 6.069], [6.304, 7.972, 9.116], [8.76, 2.376, 10.748], [6.725, 10.644, 13.224], [7.08, 8.746, 10.364], [5.844, 7.813, 14.248], [10.228, 2.039, 11.311], [0.726, 8.805, 11.383], [9.304, 6.249, 5.415], [7.235, 2.443, 5.833], [7.643, 9.903, 6.234], [7.726, 0.898, 5.543], [8.819, 3.568, 9.652], [10.41, 10.059, 11.995], [0.268, 4.088, 5.498], [0.856, 7.983, 5.6], [8.398, 5.334, 23.668], [9.814, 9.5, 19.692], [1.854, 3.582, 23.292], [2.9, 4.699, 15.796], [8.396, 1.835, 23.663], [0.382, 10.583, 21.906], [9.769, 8.832, 22.193], [3.608, 8.602, 16.464], [5.058, 5.668, 16.442], [0.38, 3.584, 21.904], [5.225, 5.333, 18.435], [6.008, 2.967, 16.789], [1.314, 3.545, 18.106], [3.105, 10.59, 21.708], [4.263, 8.789, 19.959], [1.855, 10.583, 23.294], [1.855, 7.081, 23.287], [7.105, 7.082, 23.295], [4.765, 0.506, 18.017], [2.681, 3.62, 19.67], [4.521, 8.834, 22.19], [3.337, 10.709, 19.505], [3.149, 8.834, 23.66], [8.118, 10.444, 19.633], [10.485, 5.147, 18.285], [1.816, 9.208, 19.426], [7.102, 3.582, 23.292], [7.154, 1.598, 19.008], [8.32, 3.341, 19.493], [9.376, 2.494, 15.682], [0.706, 1.833, 23.72], [6.541, 6.804, 18.787], [3.149, 5.332, 23.658], [9.768, 1.833, 22.192], [0.509, 0.416, 18.83], [5.958, 8.836, 23.72], [5.631, 3.581, 21.902], [10.115, 6.626, 14.78], [6.446, 3.941, 19.205], [10.351, 8.859, 16.412], [4.802, 3.865, 15.479], [3.107, 7.084, 21.704], [7.872, 2.692, 12.017], [5.633, 7.084, 21.906], [4.516, 1.832, 22.192], [0.708, 5.335, 23.718], [3.724, 6.802, 18.197], [8.356, 10.583, 21.709], [7.104, 10.583, 23.292], [9.767, 5.333, 22.193], [8.399, 8.833, 23.666], [6.839, 4.102, 12.826], [0.708, 8.83, 23.718], [2.591, 7.349, 19.704], [3.589, 10.561, 16.183], [9.545, 1.68, 19.975], [3.926, 3.568, 18.076], [4.36, 1.979, 20.057], [9.471, 4.984, 19.948], [8.355, 7.083, 21.71], [0.383, 7.082, 21.898], [5.957, 5.332, 23.717], [6.738, 9.119, 20.062], [1.811, 1.622, 19.873], [4.52, 5.332, 22.188], [5.955, 1.832, 23.718], [3.102, 3.578, 21.705], [3.148, 1.834, 23.668], [4.112, 5.233, 20.131], [8.353, 3.586, 21.708], [3.41, 6.898, 14.404], [5.635, 10.584, 21.899], [0.65, 3.289, 15.492], [8.103, 5.668, 12.7], [2.144, 3.241, 16.431], [9.559, 5.314, 13.633], [1.417, 6.708, 16.776], [3.271, 6.836, 16.256], [9.822, 0.864, 17.168], [5.528, 2.245, 18.381], [4.762, 7.092, 12.05], [3.129, 10.55, 12.746], [1.818, 1.354, 12.487], [3.476, 2.196, 15.659], [7.096, 8.874, 13.488], [9.154, 3.614, 17.656], [7.725, 9.491, 17.698], [8.605, 3.955, 14.513], [8.824, 9.905, 16.284], [5.346, 10.774, 15.322], [1.568, 5.593, 19.589], [2.213, 0.518, 17.642], [5.917, 8.528, 18.49], [8.323, 8.995, 14.79], [10.035, 1.38, 13.992], [0.201, 7.39, 11.97]]}, "run_times": ["melt and quench of 2 cells with the learned potential PET-MAD, 64 runs (168 atoms): 2,744 to 5,994 s each on 4 vCPUs (AMD EPYC, Intel Xeon).", "r²SCAN relaxation, 128 runs (168 atoms): 97 to 1,153 s each on 16 vCPUs (AMD EPYC, Intel Xeon).", "HSE06 single point, 4 runs (168 atoms): 422 to 689 s each on 16 vCPUs (AMD EPYC, Intel Xeon)."]}